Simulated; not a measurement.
{"formula": "FeRh9Pt2", "space_group": "P4/mmm", "property": "Bader charges", "method": {"name": "r²SCAN, with Bader's analysis of the density", "program": "our DFT code", "known_error": "In our tests on over 100 crystals, our DFT code's and VASP's mean charges of an element differed by 0.01 e in the median, and by about 0.3 e at most, in perchlorates, where our DFT code's match a calculation with all the electrons."}, "notes": ["Sites are numbered by element in the order of the structure's list, and are given only where an element's atoms differ by 0.05 e or more.", "A Bader charge is not an oxidation state: in a salt it's usually smaller, and in an alloy it also counts how the atoms share the space.", "Our own script averages the atoms' charges, and gives any maximum of the density on a bond between two like atoms of a non-metal or metalloid to those atoms.", "Electrons between the atoms, as in an electride, count as an atom's unless the density has a maximum there.", "The values leave out spin–orbit coupling.", "The remaining notes are on the crystal's structure and ground state.", "r²SCAN puts the magnetic metals Cr, Fe and Co too low in energy beside many of their compounds, so one that has been made can seem unstable, most of all where that element is among its competing phases.", "r²SCAN can give a metal moments that are too large, or that the real one lacks, and can choose the wrong order."], "values": {"mean_charges_e": {"Fe": 0.79, "Rh": -0.02, "Pt": -0.3}, "charges_of_unlike_sites_e": {"Rh1": -0.2, "Rh2": 0.12, "Rh3": 0.08, "Rh4": -0.09}, "mean_basin_volumes_Å3": {"Fe": 9.9, "Rh": 14.0, "Pt": 15.7}}, "structure": {"cell": {"a": 3.819, "c": 11.438}, "sites": [["Fe", "1a", 0, 0, 0], ["Rh", "1c", 0.5, 0.5, 0], ["Rh", "2e", 0, 0.5, 0.5], ["Rh", "2h", 0.5, 0.5, 0.3308], ["Rh", "4i", 0, 0.5, 0.1621], ["Pt", "2g", 0, 0, 0.334]], "relaxed_in": "r²SCAN", "starting_structure": "a calculated one from the Alexandria database"}, "ground_state": {"method": "r²SCAN", "program": "our DFT code", "energy_above_hull_meV_per_atom": 43, "magnetic_order": "ferromagnetic"}, "run_times": {"this_property": ["Our DFT code, r²SCAN single point with Bader charges (12 atoms, 800 k-points, spin-polarised): 65 s on 16 vCPUs (AMD EPYC)."]}}